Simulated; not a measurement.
{"formula": "ScFeGa", "space_group": "Amm2", "property": "relaxed structure and formation energy", "method": {"name": "r²SCAN", "program": "dft", "known_error": "On magnetic metals in our tests, it missed measured formation enthalpies by 0.08 eV per atom and volumes by 2% on average. Its competing phases and elements may have used any of our builds. Put on one zero, their energies agreed within 0.13 meV per atom in nine of ten, but about one magnetic run in fifty ended in another state."}, "notes": ["A learned potential took the relaxation's first steps, and DFT finished it. No distortion of lower symmetry was looked for, except any that an order of spins or orbitals brings, so the crystal may be unstable against one.", "The hull is built from a list of measured and predicted phases of these elements, in the same method. Most of those were relaxed by a learned potential and then loosely by DFT, which in a few left the potential's cell as it was.", "In our tests the cohesive energies of 22 transition metals missed by 0.4 eV per atom on average, and a compound carries its elements' errors in proportion.", "The states at the Fermi level are averaged over about 0.1 eV.", "A label such as Sc1 counts that element's sites, in the structure's order.", "The formation energy is relative to hcp Sc (ferromagnetic in r²SCAN, unlike the real metal; the moments lower that metal by about 40 meV per Sc atom), ferromagnetic bcc Fe and α-Ga.", "r²SCAN puts the magnetic metals Cr, Fe and Co too low in energy beside many of their compounds, so one that has been made can seem unstable, most of all where that element is among its competing phases. In our tests, the formation energies of CoSb, Co₂P, Zr₂Co, HfCo₂, FeGe, FeSi and Cr₃Si lay about 0.1 to 0.2 eV per atom above measured ones, but those of Pt's alloys with Cr or Fe (CrPt₃, FePt, FePt₃ and Fe₃Pt) lay about as far below.", "r²SCAN can give a metal moments that are too large, or that the real one lacks, and can choose the wrong order."], "values": {"formation_energy_eV_per_atom": -0.419, "energy_above_hull_meV_per_atom": 37, "cohesive_energy_eV_per_atom": 4.26, "band_gap_eV": 0.0, "states_at_fermi_level_per_eV_per_atom": 0.39, "unenhanced_sommerfeld_coefficient_mJ_per_K2_per_mol_of_atoms": 0.91, "density_g_per_cm3": 5.96, "volume_Å3_per_atom": 15.83, "magnetic_order": "ferromagnetic", "kind_of_order_is_decided_in_this_method": true, "net_moment_μB_per_formula_unit": 1.72, "dimensions_of_bonding": 3, "is_polar": true, "nearest_neighbours_Å": {"Fe–Fe": 2.42, "Fe–Ga": 2.49, "Sc–Ga": 2.88, "Sc–Fe": 2.93}, "neighbours": {"Sc1": "5 Ga (1 at 2.88, 2 at 3.06 and 2 at 3.08 Å), 7 Fe at 2.94 to 3.06 Å and 4 Sc (1 at 2.97, 2 at 3.14 and 1 at 3.16 Å)", "Sc2": "5 Fe (3 at 2.93 and 2 at 3.05 Å), 7 Ga at 2.99 to 3.05 Å and 4 Sc (2 at 3.14, 1 at 3.16 and 1 at 3.26 Å)", "Fe1 and Fe3": "4 Fe at 2.42 to 2.73 Å, 2 Ga at 2.53 to 2.55 Å and 6 Sc at 2.93 to 2.97 Å [icosahedron]", "Fe2": "6 Ga (2 at 2.49 and 4 at 2.60 Å) and 6 Sc (4 at 3.05 and 2 at 3.06 Å) [icosahedron]", "Ga1": "4 Fe (2 at 2.53, 1 at 2.55 and 1 at 2.60 Å), 2 Ga at 2.68 Å and 6 Sc at 2.88 to 3.06 Å [icosahedron]", "Ga2": "2 Fe at 2.49 and 2.60 Å, 4 Ga (1 at 2.51, 1 at 2.64 and 2 at 2.68 Å) and 6 Sc (2 at 3.00, 2 at 3.05 and 2 at 3.08 Å) [icosahedron]"}, "lowest_mixture_of_other_formulas": [{"formula": "ScGa", "space_group": "Cmcm", "share_of_atoms": 0.667, "formation_energy_eV_per_atom": -0.683, "structure_is_from": "the Materials Project"}, {"formula": "Fe", "share_of_atoms": 0.333}], "energy_above_that_mixture_meV_per_atom": 37}, "structure": {"cell": {"a": 8.4, "b": 5.154, "c": 8.773}, "sites": [["Sc", "4c", 0.1769, 0, 0], ["Sc", "4c", 0.3058, 0, 0.3381], ["Fe", "2a", 0, 0, 0.4994], ["Fe", "2b", 0.5, 0, 0.838], ["Fe", "4d", 0, 0.2351, 0.256], ["Ga", "4c", 0.2401, 0, 0.6773], ["Ga", "4e", 0.5, 0.2439, 0.0825]], "relaxed_in": "r²SCAN", "before_relaxation": {"source": "a guess, made by putting other elements into another crystal's structure, and relaxing or resizing it with learned potentials", "space_group": "Amm2", "cell": {"a": 8.355, "b": 5.162, "c": 8.778}, "sites": [["Sc", "4c", 0.1787, 0, 0], ["Sc", "4c", 0.3063, 0, 0.3359], ["Fe", "2a", 0, 0, 0.4981], ["Fe", "2b", 0.5, 0, 0.8364], ["Fe", "4d", 0, 0.2329, 0.2578], ["Ga", "4c", 0.2386, 0, 0.6771], ["Ga", "4e", 0.5, 0.2436, 0.0801]]}}, "notes_on_the_results": {"notes": ["Learned potentials relaxed some other structures of this formula and put them higher, and DFT didn't calculate them. The nearest is in space group C2/m, and is estimated to lie about 85 meV per atom higher.", "The relaxed crystal is itself among the listed phases, one built by analogy with a form of ScFeAl."]}, "run_times": {"relaxation_and_ground_state": ["The learned potential PET-OMat, first guess at the structure, which DFT may not use (12 atoms): 9 s on 4 vCPUs (AMD EPYC).", "r²SCAN single point, 2 runs (12 atoms, spin-polarised): 34 s (48 k-points) and 60 s (180 k-points, light settings) on 4 vCPUs (AMD EPYC).", "r²SCAN relaxation, 3 runs (spin-polarised): from 38 s (12 atoms, 180 k-points, 5 steps) to 2.6 min (24 atoms, 120 k-points, 6 steps) on 16 vCPUs (Intel Xeon), summing to 4.0 min.", "r²SCAN single point, 6 runs (12 atoms, light settings): from 13 s (180 k-points) to 69 s (180 k-points, spin-polarised) on 4 vCPUs, summing to 4.7 min.", "r²SCAN single point, 16 runs (spin-polarised): from 10 s (24 atoms, 90 k-points, light settings) to 87 s (24 atoms, 256 k-points) on 16 vCPUs, summing to 8.1 min.", "r²SCAN single point with band energies (12 atoms, 512 k-points, bands at 222 k-points, spin-polarised): 69 s on 16 vCPUs (Intel Xeon).", "Together these used 4.0 vCPU-hours."]}}